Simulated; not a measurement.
{"formula": "LaScO3", "space_group": "Pnma", "property": "core-level shift in X-ray photoemission", "of": {"line": "La 3d", "reference": "fcc lanthanum, in space group 225"}, "method": {"name": "r²SCAN without spin–orbit coupling, with a core electron taken out of one atom in a supercell of 80 atoms, and the valence electrons relaxed (ΔSCF). Our own script subtracts the reference crystal's result", "program": "VASP 6.6.1, with our DFT code and pydefect 0.10.1 for a charged supercell's images", "known_error": "We have set no line of La against a measurement, and it may miss by more than other elements' did. In our tests on 16 lines of oxides with a gap, 11 shifts were 0.4 to 1.5 eV above the measured ones, by 1.1 on average, and the others, which were Ti's and those of the narrow-gap Bi₂O₂Se, were up to 0.8 below them."}, "notes": ["The hole leaves the supercell charged. The screening part includes a correction of +0.44 eV for its periodic images, with the electrons' permittivity of 4.5 to 4.7 that our DFT code gives in r²SCAN.", "Counted from the valence band's top, as the known error's measurements of such crystals are too, a shift tells as much of that top as of the atom's charge. Counted from the Fermi level, as most spectra are, the line would lie higher by up to that top's real distance from the conduction band. The top is r²SCAN's, whose error differs between kinds of state, so a small shift between two crystals with unlike tops may be the functional's.", "A real line of La is often split, since a hole can change the filling of the f shell or couple to it, and this gives only one energy for it. The shell needn't screen the hole here as it does in the reference, which can itself shift the line by 1 eV or more. In our tests, a second code's shift was 0.7 eV lower than VASP's for La in LaN, and 1.2 for Ce in CeO₂.", "A positive shift is a higher binding energy than the reference's. The initial-state part is from the level's depth in the ground state, and the screening part is positive where the hole is screened less well than in the reference. Satellites, vibrations and surfaces are left out.", "The level's depth is from the crystal's own cell, and the screening part from two runs of the supercell with the same settings, with the hole and without. There the hole's atom is a species of its own, and the others may have softer PAW files.", "The reference was calculated at its structure as relaxed in r²SCAN.", "The remaining notes are on the crystal's structure and ground state.", "The gap in r²SCAN is typically 20 to 30% too narrow, by our tests."], "values": {"binding_energy_shift_eV": 0.46, "initial_state_part_eV": -3.4, "screening_part_eV": 3.86, "counted_from": "the valence band's top", "reference_counted_from": "the Fermi level"}, "structure": {"cell": {"a": 5.796, "b": 8.097, "c": 5.678}, "sites": [["La", "4c", 0.0438, 0.25, 0.4891], ["Sc", "4a", 0, 0, 0], ["O", "4c", 0.4679, 0.25, 0.598], ["O", "8d", 0.2042, 0.5522, 0.7043]], "relaxed_in": "r²SCAN", "starting_structure": "a measured one from the Crystallography Open Database"}, "ground_state": {"method": "r²SCAN", "program": "our DFT code", "energy_above_hull_meV_per_atom": 0, "magnetic_order": "none"}, "notes_on_the_results": {"notes": ["Only the shift is given, since we have no measured line of the reference to set a scale."]}, "run_times": {"this_property": ["Our DFT code, r²SCAN DFPT permittivity and Born charges with their ground state (20 atoms, 36 k-points, further k-points of its own for the field's response): 14 s on 16 vCPUs (AMD EPYC).", "pydefect, image-charge correction: 2 s on 4 vCPUs (AMD EPYC).", "Its runs, timed or not, include those on its reference."]}}